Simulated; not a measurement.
{"formula": "Li8PbO6", "space_group": "R-3", "property": "point defect", "of": {"defect": "interstitial H"}, "method": {"name": "HSE06 supercell at one k-point, with the atoms held where r²SCAN left them after a search in PBEsol, and corrected for its size", "program": "VASP 6.6.1, with our DFT code for the band gap and the permittivities, and pydefect 0.10.1 for the correction"}, "notes": ["Charges from +1 to −1 were calculated, in a supercell of 90 atoms whose images lie 9.9 Å apart. There, at one mean-value k-point, away from Γ, VASP relaxed ten defect structures with PBEsol, and then, with r²SCAN, the best at each charge that the defect held. A relaxation stops, often at its first step in the second functional, once it is predicted to gain under 4 meV more in the first or 8 meV in the second, and that gain is counted. One that runs out of steps may have up to 50 meV left. The size correction (after Kumagai and Oba) uses a static permittivity of 11.9 to 12.2 by axis.", "Only its likeliest places were calculated, so a lower one may have been missed. Only the nearest neighbours are listed, so longer bonds may be left out.", "In such a compound of Pb, HSE06's gap may be too wide as well as too narrow, and the levels' depths err with it.", "The remaining notes are on the crystal's structure and ground state.", "The gap in r²SCAN is typically 20 to 30% too narrow, by our tests."], "caution": "Some of these results are doubtful; see the notes after them.", "structure": {"cell": {"a": 5.521, "c": 15.626}, "sites": [["Li", "6c", 0, 0, 0.3491], ["Li", "18f", 0.0199, 0.3712, 0.8787], ["Pb", "3a", 0, 0, 0], ["O", "18f", 0.0083, 0.3559, 0.7507]], "relaxed_in": "r²SCAN", "starting_structure": "a measured one from the Crystallography Open Database"}, "values": {"host_band_gap_eV": 4.08, "stable_charges": [1, -1], "further_charges_may_be_stable": true, "transition_levels": [{"charges": "+1/-1", "above_valence_band_eV": 3.43, "below_conduction_band_eV": 0.65}]}, "ground_state": {"method": "r²SCAN", "program": "our DFT code", "energy_above_hull_meV_per_atom": 0, "magnetic_order": "none"}, "notes_on_the_results": {"notes": ["VASP then ran HSE06 on four of the defect's structures and on the perfect cell, with the atoms held. Those are the states that were stable in r²SCAN or might become so, and the hybrid hasn't tested any other charge. The valence-band top is the perfect cell's highest level, moved by r²SCAN's step from its k-point to the true top, and the gap of 4.1 eV is HSE06's by our DFT code. These values leave out spin–orbit coupling, which widens the ground state's gap by 0.02 eV.", "As the Fermi level rises through the gap, the defect's charge goes from +1 to −1. (+1/−1) lies 3.43 eV above the valence-band top and 0.65 eV below the conduction-band bottom. It takes more than one electron at once, but there the charge 0 lies 0.05 eV higher, so near that a negative U isn't shown.", "Counting from the valence-band top, the study from r²SCAN's energies, in the same gap, has (+1/0) at 2.73 eV. That study's energy at a charge of 0 isn't plain r²SCAN's, whose self-interaction tends to spread a carrier. The trapped electron's energy is taken from its orbital, as calculated in the same structure without that carrier. Not all of that study's levels are settled.", "At a charge of +1, it has 1 O at 0.99 Å. At a charge of −1, it has 1 O at 0.97 Å.", "With self-interaction taken out, the study in r²SCAN traps an electron 1.35 eV from the conduction-band bottom, at a charge of 0. Methods can differ by half an eV or more on such a carrier, even on one structure.", "In r²SCAN the lowest state at a charge of −1 came from the proton's own structure, and lies 1.39 eV below the best from the other starting structures. From +1 to that state the H stays bonded to O, and one Pb–O bond lengthens from 2.18 to 2.47 Å.", "No starting structure put a second electron into the first one's distortion, so a state with two may lie lower than any here, which would deepen its level or add one."], "on_the_method": {"known_error": "This sort of defect wasn't checked systematically, but donors' levels deeper than 0.1 eV were 0.3 eV from measured ones on average, and anion vacancies' 0.5 eV."}}, "run_times": {"this_property": ["Our DFT code, r²SCAN single point (15 atoms, 4×4×4 k-mesh): 6 s on 4 vCPUs (AMD EPYC).", "Our DFT code, HSE06 single point with band energies (15 atoms, 50 k-points, bands at 2 k-points): 29 s on 16 vCPUs (AMD EPYC).", "Our DFT code, r²SCAN single point with band energies (15 atoms, 196 k-points, bands at 4 k-points): 7 s on 4 vCPUs (AMD EPYC).", "Our DFT code, r²SCAN DFPT Γ-point phonons, permittivity and Born charges with their ground state (15 atoms, 4×4×4 k-mesh, further k-points of its own for the field's response): 15 s on 16 vCPUs (AMD EPYC).", "pydefect, finite-size charge corrections, 21 runs: 2 to 4 s each on 4 vCPUs, summing to 48 s.", "Its runs, timed or not, include those on the perfect crystal, and the semilocal search for the defect's structures."]}}